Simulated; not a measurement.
{"formula": "La2NS", "space_group": "R-3m", "property": "Bader charges", "method": {"name": "r²SCAN, with Bader's analysis of the density", "program": "our DFT code", "known_error": "In our tests on over 100 crystals, our DFT code's and VASP's mean charges of an element differed by 0.01 e in the median, and by about 0.3 e at most, in perchlorates, where our DFT code's match a calculation with all the electrons."}, "notes": ["A Bader charge is not an oxidation state: in a salt it's usually smaller, and in an alloy it also counts how the atoms share the space.", "Our own script averages the atoms' charges, and gives any maximum of the density on a bond between two like atoms of a non-metal or metalloid to those atoms.", "Electrons between the atoms, as in an electride, count as an atom's unless the density has a maximum there."], "values": {"mean_charges_e": {"La": 1.66, "N": -1.87, "S": -1.44}, "mean_basin_volumes_Å3": {"La": 21.4, "N": 17.6, "S": 27.1}}, "structure": {"cell": {"a": 3.89, "c": 20.011}, "sites": [["La", "6c", 0, 0, 0.2624], ["N", "3a", 0, 0, 0], ["S", "3b", 0, 0, 0.5]], "relaxed_in": "r²SCAN", "starting_structure": "a calculated one from the Alexandria database"}, "ground_state": {"method": "r²SCAN", "program": "our DFT code", "energy_above_hull_meV_per_atom": 5, "magnetic_order": "none"}, "run_times": {"this_property": ["Our DFT code, r²SCAN single point with Bader charges (4 atoms, 2,916 k-points): 17 s on 4 vCPUs (AMD EPYC)."]}}